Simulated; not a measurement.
{"formula": "ScI3", "space_group": "R-3", "property": "point defect", "of": {"defect": "Zr on Sc's site"}, "method": {"name": "HSE06 supercell at one k-point, with the atoms held where r²SCAN+rVV10 left them after a search in PBEsol, and corrected for its size", "program": "VASP 6.6.1, with our DFT code for the band gap and the permittivities, and pydefect 0.10.1 for the correction"}, "notes": ["Charges from +1 to −1 were calculated, in a supercell of 48 atoms whose images lie 12.9 Å apart. There, at one mean-value k-point, away from Γ, VASP relaxed 13 defect structures with PBEsol, and then, with r²SCAN+rVV10, the best at each charge that the defect held. A relaxation stops, often at its first step in the second functional, once it is predicted to gain under 4 meV more in the first or 8 meV in the second, and that gain is counted. One that runs out of steps may have up to 50 meV left. The size correction (after Kumagai and Oba) uses a static permittivity of 5.0 to 10.1 by axis.", "Where Zr has a partly filled d or f shell, its levels are less sure, since its structures and spins come from semilocal functionals, and a hybrid too can misplace such a shell.", "Each charge's spin was chosen at a k-point that splits degenerate levels, and in PBEsol unless another came close there, so a higher one may be the true one. Only the nearest neighbours are listed, so longer bonds may be left out.", "The remaining notes are on the crystal's structure and ground state.", "The gap of a halide in r²SCAN+rVV10 is typically 25 to 35% too narrow, by our tests.", "With spin–orbit coupling a gap in r²SCAN+rVV10 is usually too narrow, so it needn't be nearer the real one than the gap without."], "caution": "Some of these results are doubtful; see the notes after them.", "values": {"host_band_gap_eV": 3.04, "stable_charges": [1, 0, -1], "transition_levels": [{"charges": "+1/0", "above_valence_band_eV": 1.88, "below_conduction_band_eV": 1.16}, {"charges": "0/-1", "above_valence_band_eV": 2.81, "below_conduction_band_eV": 0.23}]}, "structure": {"cell": {"a": 7.173, "c": 20.402}, "sites": [["Sc", "6c", 0, 0, 0.1664], ["I", "18f", 0.0007, 0.3459, 0.4182]], "relaxed_in": "r²SCAN+rVV10", "starting_structure": "a calculated one from the Materials Cloud three-dimensional crystals database, as copied in the data set Massive Atomic Diversity"}, "ground_state": {"method": "r²SCAN+rVV10", "program": "our DFT code", "energy_above_hull_meV_per_atom": 0, "magnetic_order": "none"}, "notes_on_the_results": {"notes": ["VASP then ran HSE06 on three of the defect's structures and on the perfect cell, with the atoms held. Those are the states that were stable in r²SCAN or might become so, with any other spin that lay lowest in PBEsol but that neither of the two could hold, and the hybrid hasn't tested any other charge. The valence-band top is the perfect cell's highest level, moved by r²SCAN's step from its k-point to the true top, and the gap of 3.0 eV is HSE06's by our DFT code. These values leave out spin–orbit coupling, which narrows the ground state's gap by 0.35 eV.", "As the Fermi level rises through the gap, the defect's charge goes from +1 to 0, then −1. (+1/0) lies 1.88 eV above the valence-band top and 1.16 eV below the conduction-band bottom. (0/−1) lies 2.81 eV above the valence-band top and 0.23 eV below the conduction-band bottom.", "Counting from the valence-band top, the study from r²SCAN+rVV10's energies, in the same gap, has (+1/0) at 1.92 eV; (0/−1) at 2.63 eV.", "At a charge of +1, it has 6 I at 2.87 Å, where Sc had 6 I at 2.88 Å. At a charge of 0, with one unpaired electron and 84% of the atoms' spin on one Zr, it has 6 I at 2.88 to 2.97 Å, where Sc had 6 I at 2.88 Å. At a charge of −1, with two unpaired electrons and 67% of the atoms' spin on one Zr, it has 6 I at 2.88 to 3.01 Å, where Sc had 6 I at 2.88 Å.", "HSE06 often makes so wide a gap too narrow, by a few tenths of an eV or, in the widest, by over 2 eV, so levels may lie further from one edge or both than is given, and one just inside the true gap may be missed."], "on_the_method": {"known_error": "Twenty donors' levels were 0.13 eV from measured ones on average, but the eight deeper than 0.1 eV were 0.3 off and the worst 1.2."}}, "run_times": {"this_property": ["Our DFT code, r²SCAN single point, 2 runs (8 atoms): 8 s (50 k-points) and 11 s (162 k-points) on 4 vCPUs (AMD EPYC).", "Our DFT code, r²SCAN single point with band energies, 3 runs (8 atoms, 50 k-points): from 12 s (bands at 19 k-points) to 16 s (bands at 41 k-points) on 4 vCPUs (AMD EPYC), summing to 41 s.", "Our DFT code, HSE06 single point with band energies (8 atoms, 50 k-points, bands at 3 k-points): 2.4 min on 16 vCPUs (Intel Xeon).", "Our DFT code, r²SCAN single point with band energies (8 atoms, 4×4×4 k-mesh, bands at 4 k-points): 8 s on 4 vCPUs (Intel Xeon).", "Our DFT code, r²SCAN DFPT Γ-point phonons, permittivity and Born charges with their ground state (8 atoms, 4×4×4 k-mesh, further k-points of its own for the field's response): 45 s on 16 vCPUs (Intel Xeon).", "pydefect, finite-size charge corrections, 14 runs: 2 to 3 s each on 4 vCPUs, summing to 31 s.", "Its runs, timed or not, include those on the perfect crystal, and the semilocal search for the defect's structures."]}}